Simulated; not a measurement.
{"formula": "Mg5Au4Bi", "space_group": "P4/mmm", "property": "plasma frequency and Fermi velocity", "method": {"name": "r²SCAN", "program": "The DFT code and BoltzTraP2 26.3.1", "known_error": "In our tests on 28 metals, its plasma frequencies missed the measured ones by 13% in the median and were mostly too high, most of all in the magnets Fe and FeSn, at 1.7 and 2.6 times the measured."}, "notes": ["BoltzTraP2 interpolated the bands from 4746 irreducible k-points. The sums over the Fermi surface are at 300 K, without spin–orbit coupling. The plasma frequency is Drude's, unscreened. All electrons are taken to have one mean free path λ, which isn't calculated. Correlations that make electrons heavier are left out."], "structure": {"cell": {"a": 3.32, "c": 17.554}, "sites": [["Mg", "1a", 0, 0, 0], ["Mg", "2g", 0, 0, 0.1818], ["Mg", "2g", 0, 0, 0.3618], ["Au", "2h", 0.5, 0.5, 0.0912], ["Au", "2h", 0.5, 0.5, 0.2737], ["Bi", "1d", 0.5, 0.5, 0.5]], "relaxed_in": "r²SCAN", "starting_structure": "a calculated one from the Alexandria database"}, "values": {"plasma_frequency_eV": 7.54, "rms_fermi_velocity_1e5_m_per_s": 11.9, "resistivity_times_mean_free_path_1e-16_ohm_m2": 10.7, "lowest_plasma_frequency_eV": 6.44, "highest_plasma_frequency_eV": 8.04, "resistivity_times_mean_free_path_along_best_axis_1e-16_ohm_m2": 9.8, "resistivity_times_mean_free_path_along_worst_axis_1e-16_ohm_m2": 13.2}, "ground_state": {"method": "r²SCAN", "program": "dft", "energy_above_hull_meV_per_atom": 39, "magnetic_order": "none"}, "notes_on_the_results": {"notes": ["The plasma frequency is 8.04 eV in the ab plane and 6.44 along c, with a root mean square of 7.54. On their own k-mesh, these sums have 0.30 states per eV and atom at the Fermi level.", "The resistivity times λ is 9.80 × 10⁻¹⁶ Ω m² in the ab plane and 13.2 along c, with a harmonic mean of 10.7."]}, "run_times": {"this_property": ["r²SCAN single point with band energies (10 atoms, 288 k-points, bands at 56 k-points): 20 s on 4 vCPUs (AMD EPYC).", "r²SCAN single point with band energies, 14 runs (10 atoms, 288 k-points): from 11 s (bands at 128 k-points) to 29 s (bands at 1,186 k-points) on 16 vCPUs (AMD EPYC), summing to 5.0 min.", "BoltzTraP2, band interpolation and Boltzmann transport, 5 runs (10 atoms, 6 bands): from 12 s (56 irreducible k-points) to 32 s (1,764 irreducible k-points) on 4 vCPUs (AMD EPYC), summing to 85 s.", "BoltzTraP2, band interpolation and Boltzmann transport (10 atoms, 6 bands, 4,746 irreducible k-points): 1.7 min on 32 vCPUs (Intel Xeon).", "Together these used 2.3 vCPU-hours."]}}